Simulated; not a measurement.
{"formula": "MgF2", "space_group": "P4_2/mnm", "property": "point defect", "of": {"defect": "Mg vacancy"}, "method": {"name": "r²SCAN supercell at one k-point, searched from several starting structures in PBEsol, corrected for its size, and set against HSE06's band edges", "program": "VASP 6.6.1, with our DFT code for the band edges and the permittivity, and pydefect 0.10.1 for the correction", "known_error": "This sort of defect wasn't checked systematically, but donors' levels deeper than 0.1 eV were 0.4 eV from measured ones on average, and anion vacancies' 0.6 eV; formation energies were 0.5 eV off for Schottky and Frenkel pairs, nearly all in halides, and a like calculation of neutral oxygen vacancies was 0.8 eV off."}, "notes": ["Charges from +2 to −2 were calculated, in a supercell of 78 atoms whose images lie 9.7 Å apart. There, at one mean-value k-point, away from Γ, VASP relaxed 33 defect structures with PBEsol, and then, with r²SCAN, the best at each charge that the defect held. A relaxation stops, often at its first step in the second functional, once it is predicted to gain under 4 meV more in the first or 8 meV in the second, and that gain is counted. One that runs out of steps may have up to 50 meV left. The size correction (after Kumagai and Oba) uses a static permittivity of 4.6 to 5.4 by axis.", "The remaining notes are on the crystal's structure and ground state.", "The gap of a halide in r²SCAN is typically 25 to 35% too narrow, by our tests."], "caution": "Some of these results are doubtful; see the notes after them.", "values": {"stable_charges": null, "transition_levels": null, "formation_energy_with_fermi_level_at_valence_band_top_eV": null, "formation_energy_with_fermi_level_in_mid_gap_eV": null}, "structure": {"cell": {"a": 4.622, "c": 3.046}, "sites": [["Mg", "2a", 0, 0, 0], ["F", "4f", 0.3029, 0.3029, 0]], "relaxed_in": "r²SCAN", "starting_structure": "a measured one from the Crystallography Open Database"}, "ground_state": {"method": "r²SCAN", "program": "our DFT code", "energy_above_hull_meV_per_atom": 0, "magnetic_order": "none"}, "notes_on_the_results": {"notes": ["The band edges are HSE06's, by our DFT code, 9.5 eV apart. Aligned by the mean electrostatic potential, HSE06's valence-band top lies 1.12 eV below r²SCAN's, and its conduction-band bottom 0.31 eV above r²SCAN's, whose gap is 8.04 eV with the supercell's settings. Unless it is said below, a deep level stays put while those edges move, so its depth changes by that edge's shift.", "The defect's levels aren't settled, since at a charge of 0 a run didn't finish or didn't settle.", "The study goes on without counting those runs of the defect, so none of the numbers below is settled. As the Fermi level rises through the gap, the defect's charge goes from 0 to −1, then −2. (0/−1) isn't settled: at a charge of 0, a state that holds its hole may be missing. (−1/−2) lies 4.20 eV above the valence-band top and 5.27 eV below the conduction-band bottom: its hole traps itself on a single F (one with 2 Mg neighbours). That comes from the closed shell's own orbital, counted from the band edge, which avoids the self-interaction that spreads such a carrier. This level moves with that edge, so HSE06's shift is no part of its depth. It isn't known whether the defect can turn positive.", "At a charge of −2, its 6 nearest F (at first 1.99 Å away) move about 0.2 Å outwards. At a charge of −1 the defect has the trapped hole. 95% of its orbital is on one F. The F's 2 bonds to Mg, of 1.88 Å, lengthen by between 0.33 and 0.37 Å. The angle between those two bonds closes from 106° to 94°.", "Formation energy, not settled: 0.32 eV with the Fermi level in mid-gap (5.34 eV or less at the valence-band top and −9.16 eV at the conduction-band bottom), under the conditions of growth that favour the defect most, with a chemical potential, counted from the element at 0 K, of −9.33 eV for Mg, in equilibrium with F₂ gas at 1000 K and 1 bar. Under the conditions that favour it least, it costs 9.33 eV more. Where the energy is below zero, the defect would form until it had moved the Fermi level.", "At a charge of −1 the defect can capture an electron from the conduction-band bottom, which frees 5.27 eV. Its luminescence isn't settled, since its levels aren't, so these numbers are only for information. The atoms then move, by 2.5 amu^½ Å in mass-weighted distance, and give 2.18 eV to phonons, so the emission peaks at 3.10 eV. Of that relaxation, 0.69 eV is the correction for the cell's size, mostly for the ions' polarisation beyond it. The motion and its forces are only those within the cell. By the forces that set off that motion, the phonons' mean energy is 49 meV, and so the Huang–Rhys factor is 45. That makes the band 0.77 eV wide at half its height in the cold, and 0.89 eV at 300 K. The two states' parabolas cross 1.1 eV up, which is the classical barrier to capture without light. Any error in HSE06's gap passes into these energies.", "At a charge of 0 at least one starting structure didn't settle, or rearranged the whole cell, and is left out. At a charge of 0 or above, the vacancy's holes can bond the anions around it in many ways. So further starting structures brought those anions together, or moved one towards the empty site. The most promising new structures, if any, were also relaxed in r²SCAN, and count where it finds them clearly lower. A still lower one isn't ruled out.", "These further numbers aren't settled. States at a charge of +1 and 0 aren't counted, since this method can't put a further, loosely held hole on the same footing as the trapped first one. If they are counted, then by r²SCAN's own states, at +2, +1, 0, −1 and −2, without the trapped one, (+1/0) lies 0.60 eV above the valence-band top, and (0/−1) lies 1.77 eV above the valence-band top."]}, "run_times": {"this_property": ["Our DFT code, r²SCAN single point (6 atoms, 128 k-points): 5 s on 4 vCPUs (Intel Xeon).", "Our DFT code, HSE06 single point with band energies (6 atoms, 108 k-points, bands at 3 k-points): 8 s on 16 vCPUs (Intel Xeon).", "Our DFT code, r²SCAN single point with band energies (6 atoms, 490 k-points, bands at 4 k-points): 4 s on 4 vCPUs (AMD EPYC 9R45).", "Our DFT code, r²SCAN DFPT Γ-point phonons, permittivity and Born charges with their ground state (6 atoms, 128 k-points, further k-points of its own for the field's response): 30 s on 4 vCPUs (Intel Xeon).", "pydefect, finite-size charge corrections, 37 runs: 2 to 4 s each on 4 vCPUs, summing to 87 s.", "Its runs, timed or not, include those on the perfect crystal, and any on an element, but not those behind its hull of competing phases."]}}